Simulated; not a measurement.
{"formula": "CaIn2CrF6", "space_group": "Pmmn", "property": "band gap", "method": {"name": "HSE06, without phonons or spin–orbit coupling", "program": "dft", "known_error": "In our tests on 44 magnetic insulators of 3d metals, HSE06 missed the measured gap, mostly an edge of absorption, by 0.7 eV on average, and was usually too wide."}, "notes": ["Whether the gap is direct is judged in the zone of the magnetic cell, which is twice as large as the crystal's primitive cell and folds its bands.", "Excitations within a partly filled d shell can absorb light far below this gap.", "HSE06 with spin–orbit coupling isn't set up here for magnets.", "Spin–orbit coupling, which is left out, may change this gap.", "The remaining notes are on the crystal's structure and ground state.", "r²SCAN+U can choose the wrong magnetic order, or give one to a crystal that really has none."], "values": {"band_gap_eV": 3.1, "gap_type": "indirect", "least_direct_gap_eV": 3.18, "band_gap_with_spin_orbit_eV": null, "sizes_of_the_largest_moments_within_atomic_spheres_μB": {"Cr": 3.08}}, "structure": {"origin_choice": 2, "cell": {"a": 5.843, "b": 9.351, "c": 6.121}, "sites": [["Ca", "2a", 0.25, 0.25, 0.2471], ["In", "4e", 0.25, 0.0211, 0.7175], ["Cr", "2b", 0.25, 0.75, 0.2397], ["F", "4e", 0.25, 0.0153, 0.3362], ["F", "4f", 0.5007, 0.25, 0.5365], ["F", "4f", 0.5104, 0.25, 0.9848]], "relaxed_in": "r²SCAN+U (U = 1 eV on Cr)", "starting_structure": "a calculated one from the Alexandria database"}, "ground_state": {"method": "r²SCAN+U", "program": "dft", "energy_above_hull_meV_per_atom": 123, "band_gap_eV": 2.0, "magnetic_order": "antiferromagnetic"}, "run_times": {"this_property": ["HSE06 single point with band energies (40 atoms, 8 k-points, bands at 4 k-points, spin-polarised): 43 s on 32 vCPUs (AMD EPYC)."]}}